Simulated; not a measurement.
{"formula": "Mg2(SO3)(SO4)", "space_group": "P-1", "property": "lattice thermal conductivity", "of": {"temperature_K": 600}, "method": {"name": "the phonons' Boltzmann equation with three-phonon, four-phonon and isotope scattering, and wave-like tunnelling between branches, on forces from r²SCAN", "program": "The DFT code, phono3py 4.13 and FourPhonon 1.3, with our own scripts for the force constants", "known_error": "In our tests near 300 K, some in PBEsol, crystals that were too anharmonic for this method or had imaginary modes came out at 0.3 to 4 times the measured value."}, "notes": ["The crystal is taken as perfectly ordered, and any mixing of its elements on one kind of site, as in a solid solution, would usually lower the conductivity, and greatly if their masses differ widely.", "An element's sites are numbered in the order in which the structure lists them.", "Wavevectors q are in the reciprocal axes of the conventional cell.", "The remaining notes are on the crystal's structure and ground state.", "The gap in r²SCAN is typically 20 to 30% too narrow, by our tests."], "caution": "Some of these results are doubtful; see the notes after them.", "values": {"conductivity_W_per_m_K": null}, "structure": {"cell": {"a": 5.716, "b": 5.806, "c": 9.265, "alpha": 71.92, "beta": 75.38, "gamma": 85.49}, "sites": [["Mg", "2i", 0.0934, 0.225, 0.0274], ["Mg", "2i", 0.2569, 0.1414, 0.4999], ["S", "2i", 0.0055, 0.5496, 0.6894], ["S", "2i", 0.4729, 0.034, 0.8039], ["O", "2i", 0.036, 0.5242, 0.8509], ["O", "2i", 0.0678, 0.8051, 0.5897], ["O", "2i", 0.1693, 0.376, 0.6302], ["O", "2i", 0.2054, 0.9779, 0.902], ["O", "2i", 0.2446, 0.4818, 0.3096], ["O", "2i", 0.3783, 0.1673, 0.1156], ["O", "2i", 0.4742, 0.9777, 0.6498]], "relaxed_in": "r²SCAN", "starting_structure": "a calculated one from the Alexandria database"}, "ground_state": {"method": "r²SCAN", "program": "dft", "energy_above_hull_meV_per_atom": 104, "magnetic_order": "none"}, "notes_on_the_results": {"notes": ["The conductivity isn't settled, since at 600 K the calculated widths of its phonons are on average 22.9% of their frequencies, counting none as over 100%, and we trust this perturbation theory only up to 8%. Without four-phonon scattering, whose calculated rates are unsure once they are so high, the mean width would be 8.5%. The fitted force constants give no imaginary phonon.", "The solution itself came to 1.23 W/(m K), as a mean over directions. That and the figures below may be far off, and count as no values. In our tests, crystals that were too anharmonic mostly came out at 0.4 to 0.9 times their measured conductivities, but CuI at 4 times. The force constants were fitted to the forces in 142 randomly displaced supercells, with Born charges found by perturbation theory with r²SCAN.", "By direction, the solution came to 1.37 W/(m K) along a, 1.04 along b and 1.29 along c, and its principal values are 0.85, 1.29 and 1.54. The lowest lies 30° from the normal to a and c.", "The heat capacity is 2.79 MJ/(m³ K). In displacements as large as classical thermal motion's, the cubic forces are 19% of the harmonic ones. The strongest bonds set that figure, which says little of a loosely held atom. Over all the modes, most of which carry little heat, the phonons' widths are on average 22.9% of their frequencies, and would be 8.5% without four-phonon scattering. Four-phonon collisions make 45% of the scattering of those that carry the heat.", "Half of the heat is carried by phonons below 251 cm⁻¹, and nine tenths below 904, in a spectrum that reaches 1292 and whose widest gap runs from 678 to 821. Half is carried by free paths of over 0.29 nm, in modes that hold 9.0% of the heat capacity. Half is carried by phonons that are faster than 2.0 km/s, and half by those that live longer than 0.16 ps. These medians follow whichever modes still carry the heat, so more scattering can raise them.", "By frequency, in steps of 200 cm⁻¹ from zero, the shares of the heat are 41, 32, 7, 1, 13 and 5%, with 1% above 1200. By branch, counted from the lowest at each wavevector, the first 6 carry 4, 4, 6, 4, 3 and 3%, and the other 60 together 77%.", "These are the 8 modes with the largest shares of the heat on this mesh of 315 wavevectors, each with its number of equivalent wavevectors, its frequency, speed and lifetime, and their joint share: branch 1 at q = (0, 0, 1/5), ×2, 23 cm⁻¹, 3.7 km/s, 1.2 ps, 1.4%; branch 3 at q = (0, 0, 1/5), ×2, 38 cm⁻¹, 3.9 km/s, 0.56 ps, 0.7%; branch 1 at q = (0, 1/7, 0), ×2, 27 cm⁻¹, 2.9 km/s, 0.73 ps, 0.6%; branch 2 at q = (0, 1/7, 0), ×2, 31 cm⁻¹, 4.3 km/s, 0.32 ps, 0.6%; branch 3 at q = (1/9, 0, −1/5), ×2, 48 cm⁻¹, 3.4 km/s, 0.76 ps, 0.6%; branch 6 at q = (−1/9, 1/7, 1/5), ×2, 102 cm⁻¹, 6.2 km/s, 0.21 ps, 0.5%; branch 2 at q = (2/9, 0, 0), ×2, 49 cm⁻¹, 4.3 km/s, 0.41 ps, 0.4%; branch 4 at q = (0, 1/7, 0), ×2, 52 cm⁻¹, 4.4 km/s, 0.22 ps, 0.4%. The modes nearest Γ also stand for the longer waves that the mesh misses, so their shares, and those of the lowest frequencies, depend on the mesh. The four-phonon rates are sampled at random, so the lifetime and share of a mode that is scattered mostly that way can be far off.", "It would be 35% higher without four-phonon scattering, the same with one isotope of each element, and the same by relaxation times, which treat every collision as resisting the flow. Tunnelling between modes gives 84% of it, or 1.0 W/(m K), which is left out of the shares of the heat above. In grains of 100 nm, whose walls scatter every phonon, it is 1.22 W/(m K), or 99% as much. That includes 1.0 W/(m K) of tunnelling, which was calculated again with the walls' scattering added to the modes' widths. Of the heat in those grains, tunnelling aside, half is carried below 251 cm⁻¹ and nine tenths below 904, and the lowest three branches carry 14%. With tunnelling, the conductivity within such a grain is 1.37 W/(m K) along a, 1.04 along b and 1.29 along c. Tunnelling isn't calculated again for the mean values without four-phonon scattering and with one isotope of each element, but is held at 1.0 W/(m K).", "By the fitted force constants, the lowest optical mode at Γ is 28 cm⁻¹, with 81% of its kinetic energy on O (33% on O3 and 22% on O6) and 13% on S; and the lowest mode of the waves that double the cell, at q = (1/2, 0, 0), is 16 cm⁻¹, with 73% of its kinetic energy on O (43% on O3 and 15% on O2), 15% on S (14% on S1) and 12% on Mg (10% on Mg2). Under 40 cm⁻¹ the fit can be off by tens of cm⁻¹, and can hide a weak instability. A mode can be low because its atoms are heavy, so these shares needn't show which atom is held most loosely.", "At 600 K its phonons are strongly damped. Heat then also shifts their frequencies, which is left out, and can change the value by a third or more. The widths and the four-phonon share may be too high, and the conductivity too low, since the crystal has stiff bonds, with phonons up to 1292 cm⁻¹, and where such bonds swing, as in a molecular ion, this method can overstate four-phonon scattering.", "In its harmonic spectrum, by frozen waves, a mode at Γ or on the zone's boundary is too soft, beside the calculation's noise, to be sure of its frequency or that it's real."]}, "run_times": {"this_property": ["Drawing of randomly displaced supercells: 4 s on 4 vCPUs (AMD EPYC).", "r²SCAN single point, 26 runs: from 16 s (66 atoms, 3 k-points) to 28 s (66 atoms, 4 k-points) on 4 vCPUs (Intel Xeon), summing to 9.7 min.", "r²SCAN single point, 120 runs: from 4 s (88 atoms, 3 k-points) to 38 s (110 atoms, 6 k-points) on 16 vCPUs, summing to 27 min.", "r²SCAN DFPT permittivity and Born charges with their ground state (22 atoms, 40 k-points, further k-points of its own for the field's response): 25 s on 16 vCPUs (Intel Xeon).", "phono3py and FourPhonon, phonon Boltzmann transport with three-phonon scattering and randomly sampled four-phonon processes, after a fit of force constants to given forces (22 atoms, 315 three-phonon q-points): 24 min on 16 vCPUs (AMD EPYC).", "Together these used 14 vCPU-hours."]}}